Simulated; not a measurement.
{"formula": "PdSi3P4", "space_group": "I-42m", "property": "elastic stiffness", "method": {"name": "r²SCAN, from the stresses under strains of about 1% with the atoms relaxed, at 0 K", "program": "dft", "known_error": "In our tests of r²SCAN on semiconductors and insulators without moments, the bulk modulus was typically 6% from the measured one (167 crystals), and the shear modulus 4%, mostly too high (57). The strained cells have tetrahedra with Blöchl's correction."}, "notes": ["The constants are the independent ones, in Voigt's notation, with x along a and y in the plane of a and b.", "The first three moduli are a polycrystal's, as Hill's means of Reuss's and Voigt's bounds, and they give the sound speeds and the Debye temperature. The hydrostatic bulk modulus is a single crystal's, in the limit of zero pressure. The minimum conductivity is Cahill's estimate of what vibrations alone would carry in the same solid fully disordered, at high temperature, and isn't the crystal's.", "An elastically stable crystal can still have unstable vibrations."], "caution": "The crystal's structure or ground state is in some doubt; see the notes after the results.", "values": {"bulk_modulus_GPa": 110, "shear_modulus_GPa": 57.4, "young_modulus_GPa": 147, "poisson_ratio": 0.28, "elastically_stable": true, "elastic_constants_GPa": {"C11": 162, "C12": 81.3, "C13": 83.7, "C33": 169, "C44": 72.8, "C66": 71.5}, "density_g_per_cm3": 3.58, "hydrostatic_bulk_modulus_GPa": 110, "bulk_modulus_bounds_GPa": [110, 110], "shear_modulus_bounds_GPa": [55.1, 59.7], "universal_anisotropy_index": 0.41, "bulk_over_shear_modulus": 1.92, "young_moduli_along_x_y_z_GPa": [107, 107, 112], "linear_compressibilities_along_x_y_z_per_TPa": [3.16, 3.16, 2.78], "longitudinal_sound_speed_km_per_s": 7.22, "transverse_sound_speed_km_per_s": 4.01, "mean_sound_speed_km_per_s": 4.46, "debye_temperature_K": 505, "minimum_lattice_thermal_conductivity_W_per_m_K": 1.2}, "structure": {"cell": {"a": 5.265, "c": 10.539}, "sites": [["Pd", "2a", 0, 0, 0], ["Si", "2b", 0, 0, 0.5], ["Si", "4d", 0, 0.5, 0.25], ["P", "8i", 0.2454, 0.2454, 0.3759]], "relaxed_in": "r²SCAN", "starting_structure": "a calculated one from the Alexandria database"}, "ground_state": {"method": "r²SCAN", "program": "dft", "energy_above_hull_meV_per_atom": 39, "magnetic_order": "none"}, "notes_on_the_results": {"notes": ["The remaining notes are on the crystal's structure and ground state.", "In r²SCAN, a gap as narrow as this crystal's is often half the real one, or less."]}, "run_times": {"this_property": ["r²SCAN relaxation in a fixed cell for the elastic constants, 4 runs (8 atoms, 13×13×13 k-mesh, 5 steps): 21 to 45 s each on 16 vCPUs (AMD EPYC), summing to 2.2 min."]}}